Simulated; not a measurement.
{"formula": "Y2HfN3", "space_group": "I4/mmm", "property": "electric field gradients and quadrupole couplings", "method": {"name": "r²SCAN", "program": "dft", "known_error": "In our tests on 74 crystals, 83 quadrupole couplings of various elements lay typically 10% from the measured ones, and within 25% four times in five, though small ones can be far off."}, "notes": ["The gradients are for atoms at rest. Vzz is the tensor's principal value of largest size. A coupling is the size of eQVzz/h, for the isotope's tabulated quadrupole moment Q (Stone, IAEA, INDC(NDS)-0833, 2021). A site's number counts its element's sites in the structure's order.", "Spin–orbit coupling is left out, which can move the gradients at and beside Hf. In our tests it moved some heavy elements' by next to nothing, and Bi's in Bi₂Se₃ by over half."], "caution": "Some of these results are doubtful; see the notes after them.", "structure": {"cell": {"a": 3.371, "c": 14.232}, "sites": [["Y", "4e", 0, 0, 0.3352], ["Hf", "2a", 0, 0, 0], ["N", "2b", 0, 0, 0.5], ["N", "4e", 0, 0, 0.1572]], "relaxed_in": "r²SCAN", "starting_structure": "a calculated one from the Alexandria database"}, "values": {"sites": {"Y": {"Vzz_1e21_V_per_m2": 3.83, "asymmetry": 0.0}, "Hf": {"Vzz_1e21_V_per_m2": -28.1, "asymmetry": 0.0, "isotope": "177Hf", "quadrupole_coupling_size_MHz": 2290, "highest_NQR_line_MHz": 491}, "N1": {"Vzz_1e21_V_per_m2": -2.89, "asymmetry": 0.0, "Vzz_axis": "along c (towards a neighbouring Y)", "isotope": "14N", "quadrupole_coupling_size_MHz": 1.43, "highest_NQR_line_MHz": 1.07}, "N2": {"Vzz_1e21_V_per_m2": 0.86, "asymmetry": 0.0, "Vzz_axis": "along c (towards a neighbouring Hf)", "isotope": "14N", "quadrupole_coupling_size_MHz": 0.423, "highest_NQR_line_MHz": 0.317}}}, "ground_state": {"method": "r²SCAN", "program": "dft", "energy_above_hull_meV_per_atom": 54, "magnetic_order": "none"}, "notes_on_the_results": {"notes": ["By Löwdin's projections, N1's p orbital along the axis of Vzz holds 1.46 electrons, and the two across it 1.40 each on average; N2's p orbital along the axis of Vzz holds 1.42 electrons, and the two across it 1.43 each on average. These counts move charge from anions to cations, so they compare only between sites with like neighbours, and to about 0.03 electron. In our tests an imbalance of under 0.2 electron followed the gradient poorly.", "At Y and Hf, a coarser mesh of k-points may change the gradient by up to a quarter, or by 0.04 × 10²¹ V/m² where it is small.", "The remaining notes are on the crystal's structure and ground state.", "Another structure of this formula, one from OQMD in space group P-3m1, lies 45 meV per atom below the crystal."]}, "run_times": {"this_property": ["r²SCAN single point with electric field gradients (6 atoms, 4,608 k-points): 9 s on 16 vCPUs (AMD EPYC).", "r²SCAN single point with electric field gradients (6 atoms, 2,352 k-points): 16 s on 4 vCPUs (AMD EPYC).", "r²SCAN single point (6 atoms, 1,125 k-points): 10 s on 4 vCPUs (AMD EPYC).", "Together these used 4.1 vCPU-minutes."]}}